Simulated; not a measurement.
{"formula": "RbSn", "space_group": "I4_1/acd", "property": "effective masses", "method": {"name": "r²SCAN without spin–orbit coupling or phonons, as the bare bands' conductivity masses, averaged over each edge's carriers at 300 K", "program": "The DFT code and BoltzTraP2 26.3.1", "known_error": "In our tests against HSE06 with spin–orbit coupling, r²SCAN's mean masses were 8% off for the electrons of 12 semiconductors and 13% off for the holes of nine, which were mostly too light."}, "notes": ["A carrier's mass is the harmonic mean over directions.", "The distance to the next band is the least at one k-point, among the states within 0.1 eV of the edge.", "A density-of-states mass gives the effective density of states at 300 K, and can lie under the conductivity mass where a band isn't parabolic.", "Coordinates of k are in the reciprocal axes of the conventional cell.", "The remaining notes are on the crystal's structure and ground state.", "The gap in r²SCAN is typically 20 to 30% too narrow, by our tests."], "caution": "Some of these results are doubtful; see the notes after them.", "values": {"electron_mass_mₑ": 0.52, "electron_masses_by_direction_mₑ": {"in the ab plane": 0.45, "along c": 0.76}, "electron_density_of_states_mass_mₑ": 1.5, "effective_density_of_conduction_states_at_300_K_per_cm3": 4.5e+19, "conduction_bottom_at": "zone-boundary point k = (0, 0, 1)", "distance_to_the_next_conduction_band_eV": 0.0, "hole_mass_mₑ": 0.78, "hole_masses_by_direction_mₑ": {"in the ab plane": 0.8, "along c": 0.73}, "hole_density_of_states_mass_mₑ": 0.65, "effective_density_of_valence_states_at_300_K_per_cm3": 1.3e+19, "valence_top_at": "Γ", "distance_to_the_next_valence_band_eV": 0.18}, "structure": {"origin_choice": 2, "cell": {"a": 11.83, "c": 19.377}, "sites": [["Rb", "16e", 0.14, 0, 0.25], ["Rb", "16f", 0.1214, 0.3714, 0.125], ["Sn", "32g", 0.064, 0.1423, 0.4289]], "relaxed_in": "r²SCAN", "starting_structure": "a measured one from the Crystallography Open Database"}, "ground_state": {"method": "r²SCAN", "program": "dft", "energy_above_hull_meV_per_atom": 0, "magnetic_order": "none"}, "notes_on_the_results": {"notes": ["Two bands meet at the conduction bottom, to within 5 meV.", "HSE06 puts the conduction bottom at zone-boundary point k = (0.5, 0.5, 0), so the electrons' masses may differ from these."]}, "run_times": {"this_property": ["r²SCAN single point with band energies, 6 runs (32 atoms, 2×2×2 k-mesh): from 16 s (bands at 12 k-points) to 2.4 min (bands at 320 k-points) on 16 vCPUs (AMD EPYC), summing to 9.3 min.", "BoltzTraP2, band interpolation and Boltzmann transport (32 atoms, 11 bands, 561 irreducible k-points): 8 s on 4 vCPUs (AMD EPYC).", "Together these used 2.5 vCPU-hours."]}}